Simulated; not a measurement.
{"formula": "BaYAuTe2Se", "space_group": "Cmcm", "property": "Seebeck coefficient against doping and temperature", "of": {"carriers": "holes"}, "method": {"name": "Boltzmann equation at a constant relaxation time, on r²SCAN's bands with spin–orbit coupling and without rVV10", "program": "The DFT code and BoltzTraP2 26.3.1", "known_error": "In our tests on 18 doped crystals with gaps under 1 eV in r²SCAN, it missed 76 measured coefficients by 24 μV/K in the median, and nine in ten by under 100. Our checks add no k-points between the lines that a note describes, so a value can occasionally be off by several times what they show, above all where many bands cross near an edge, as in a supercell."}, "notes": ["Each mass is that of one parabolic band with as many holes and the same conductivity or Seebeck coefficient. Those are of the holes alone, and count the undoped crystal's own among them.", "The values without an axis are for grains of all orientations side by side.", "While one sign of carrier conducts, the coefficient depends on how the relaxation time changes with energy, and not on its length. The second set of values has scattering in proportion to the density of states, which in doped crystals missed measurements by more, nearly always falling short, and sometimes had the wrong sign.", "Doping only moves the Fermi level in the static crystal's bands, which is crude at 10²¹ per cm³. Phonon drag and polarons are left out, and whether the crystal can be so doped or so heated isn't calculated.", "The remaining notes are on the crystal's structure and ground state.", "Without spin–orbit coupling, a narrow gap in r²SCAN+rVV10 of a compound of Sb, Te, Hg or Tl can be too wide as well as too narrow.", "With spin–orbit coupling a gap in r²SCAN+rVV10 is usually too narrow, so it needn't be nearer the real one than the gap without."], "caution": "Some of these results are doubtful; see the notes after them.", "structure": {"cell": {"a": 4.404, "b": 14.758, "c": 10.931}, "sites": [["Ba", "4c", 0, 0.2613, 0.25], ["Y", "4a", 0, 0, 0], ["Au", "4c", 0, 0.5304, 0.25], ["Te", "8f", 0, 0.3569, 0.5513], ["Se", "4c", 0, 0.9268, 0.25]], "relaxed_in": "r²SCAN+rVV10", "starting_structure": "a calculated one from the Open Quantum Materials Database"}, "values": {"net_doping_per_cm3": [1e+18, 1e+19, 1e+20, 1e+21], "seebeck_coefficient_microvolt_per_K": {"300 K": [369, 185, 66, 26], "600 K": [479, 287, 133, 53], "900 K": [501, 360, 188, 79]}, "seebeck_coefficient_with_scattering_by_density_of_states_microvolt_per_K": {"300 K": [307, 126, 17, -3], "600 K": [402, 209, 55, -1], "900 K": [438, 268, 96, 4]}, "seebeck_coefficient_by_axis_microvolt_per_K": {"a": {"300 K": [365, 180, 56, 28], "600 K": [467, 274, 118, 55], "900 K": [477, 344, 174, 79]}, "b": {"300 K": [376, 193, 77, 22], "600 K": [495, 303, 147, 49], "900 K": [533, 375, 200, 75]}, "c": {"300 K": [371, 189, 80, 27], "600 K": [496, 304, 152, 55], "900 K": [526, 382, 208, 84]}}, "conductivity_over_relaxation_time_1e18_per_ohm_m_s": {"300 K": [0.076, 0.71, 5.2, 30], "600 K": [0.06, 0.58, 4.8, 29], "900 K": [0.054, 0.49, 4.3, 27]}, "conductivity_over_relaxation_time_by_axis_1e18_per_ohm_m_s": {"a": {"300 K": [0.14, 1.3, 8.5, 40], "600 K": [0.1, 0.99, 7.5, 39], "900 K": [0.087, 0.78, 6.5, 37]}, "b": {"300 K": [0.052, 0.5, 4.2, 28], "600 K": [0.046, 0.45, 4.0, 27], "900 K": [0.043, 0.4, 3.7, 25]}, "c": {"300 K": [0.037, 0.35, 2.8, 22], "600 K": [0.031, 0.31, 2.8, 21], "900 K": [0.031, 0.28, 2.6, 20]}}, "undoped_seebeck_coefficient_microvolt_per_K": {"600 K": 146, "900 K": 59}, "undoped_seebeck_coefficient_with_scattering_by_density_of_states_microvolt_per_K": {"600 K": 434, "900 K": 248}, "undoped_seebeck_coefficient_by_axis_microvolt_per_K": {"a": {"600 K": 113, "900 K": -16}, "b": {"600 K": 273, "900 K": 209}, "c": {"600 K": 95, "900 K": 105}}, "undoped_conductivity_over_relaxation_time_1e18_per_ohm_m_s": {"600 K": 0.00063, "900 K": 0.02}, "undoped_conductivity_over_relaxation_time_by_axis_1e18_per_ohm_m_s": {"a": {"600 K": 0.0011, "900 K": 0.035}, "b": {"600 K": 0.00043, "900 K": 0.014}, "c": {"600 K": 0.00035, "900 K": 0.011}}, "undoped_carriers_of_each_sign_per_cm3": {"600 K": 6200000000000000.0, "900 K": 2.3e+17}, "fermi_level_below_the_valence_band_top_eV": {"300 K": [-0.04, 0.03, 0.16, 0.46], "600 K": [-0.16, -0.03, 0.13, 0.45], "900 K": [-0.3, -0.12, 0.09, 0.42]}, "conductivity_mass_in_electron_masses": {"300 K": [0.37, 0.4, 0.55, 0.93], "600 K": [0.47, 0.48, 0.59, 0.97], "900 K": [0.57, 0.58, 0.66, 1.0]}, "seebeck_mass_in_electron_masses": {"300 K": [0.38, 0.39, 0.49, 0.86], "600 K": [0.45, 0.46, 0.55, 0.9], "900 K": [0.54, 0.55, 0.62, 0.92]}, "highest_power_factor_over_relaxation_time_1e10_W_per_m_K2_s": {"300 K": 2.7, "600 K": 9.5, "900 K": 18}, "doping_at_that_power_factor_per_cm3": {"300 K": 3e+20, "600 K": 4e+20, "900 K": 4e+20}, "seebeck_coefficient_at_that_power_factor_microvolt_per_K": {"300 K": 48, "600 K": 84, "900 K": 111}, "with_a_coefficient_of_at_least_100_microvolt_per_K": {"highest_power_factor_over_relaxation_time_1e10_W_per_m_K2_s": {"300 K": 2.6, "600 K": 9.2}, "doping_at_that_power_factor_per_cm3": {"300 K": 2e+19, "600 K": 2e+20}, "seebeck_coefficient_at_that_power_factor_microvolt_per_K": {"300 K": 137, "600 K": 101}}, "gap_of_these_bands_eV": 0.88}, "ground_state": {"method": "r²SCAN+rVV10", "program": "dft", "energy_above_hull_meV_per_atom": 39, "magnetic_order": "none"}, "notes_on_the_results": {"notes": ["The undoped crystal's own electrons and holes change the coefficient by 10 μV/K or more up to 10¹⁸ per cm³ at 900 K, and the second set's often at heavier doping and lower temperature too. Those values hang on the gap, and on giving electrons and holes the same relaxation time. r²SCAN usually makes a gap too narrow. HSE06 gives these bands a gap of 1.18 eV.", "The bands have a gap of 0.88 eV, against a gap of 0.99 eV without spin–orbit coupling.", "Within 0.3 eV of their top, the valence bands have maxima at Γ (one valley) and at Γ (one valley, 0.21 eV lower).", "The sums count the calculated bands' states within 1.2 eV of the band edges, with BoltzTraP2's limit on the Fermi function's argument (fd._FD_XMAX) set to 60. For the second set, our script finds the mean squared velocity at each energy in bins of 0.005 meV, on up to eight randomly shifted k-meshes.", "BoltzTraP2 interpolated the bands from 364 k-points that symmetry leaves distinct, and misses further points near the edges by about 1 meV. The crystal's lattice planes lie up to 10.9 Å apart, so each k-point near a band edge was put on a line of 12 across the zone, at right angles to those planes. As a check, the sums were repeated with lines of half as many, and with a Fourier series that is smoother from one line to the next, each time with other random shifts. That changes the given tables of Seebeck coefficients and conductivities by 3% or less, with a coefficient's size taken as at least 86 μV/K and at most 500.", "The undoped values hang on the gap, and the coefficient above all on the assumption that electrons and holes have the same relaxation time. At 600 K they hold only for a perfect crystal, since a real one's defects can outnumber so few carriers. At 300 K so few carriers cross the gap that they aren't given.", "The highest power factor is sought among the dopings of 10¹⁷ to 10²¹ per cm³ that give the coefficient the carriers' own sign, and leave the Fermi level within 0.5 eV of the gap. At 300 and 600 K its coefficient is under 100 μV/K in size, so the carriers' own conduction of heat would leave a poor thermoelectric."]}, "run_times": {"this_property": ["r²SCAN single point, 2 runs (12 atoms): 13 s (45 k-points) and 21 s (120 k-points) on 4 vCPUs (AMD EPYC).", "r²SCAN single point with band energies (12 atoms, 80 k-points, bands at 71 k-points): 14 s on 16 vCPUs (AMD EPYC).", "r²SCAN single point with band energies (12 atoms, 80 k-points, bands at 15 k-points): 20 s on 4 vCPUs (AMD EPYC).", "r²SCAN+SOC single point with band energies, 4 runs (12 atoms, 81 k-points): from 19 s (bands at 4 k-points) to 1.7 min (bands at 82 k-points) on 16 vCPUs (Intel Xeon), summing to 4.0 min.", "r²SCAN+SOC single point with band energies (12 atoms, 81 k-points, bands at 209 k-points): 3.2 min on 16 vCPUs (Intel Xeon).", "BoltzTraP2, band interpolation and Boltzmann transport, 3 runs (12 atoms, 8 bands): from 14 s (364 irreducible k-points) to 20 s (275 irreducible k-points) on 4 vCPUs (AMD EPYC), summing to 52 s.", "BoltzTraP2, band interpolation and search for valleys (12 atoms, 8 bands, 161 irreducible k-points): 6 s on 4 vCPUs (Intel Xeon).", "Together these used 2.1 vCPU-hours."]}}